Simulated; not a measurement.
{"formula": "Zr3NbRh2", "space_group": "P4/mmm", "property": "relaxed structure and formation energy", "method": {"name": "r²SCAN", "program": "dft", "known_error": "On alloys and other crystals with few anions or none in our tests, it missed measured formation enthalpies by 0.05 eV per atom and volumes by 1.5% on average. Its competing phases and elements may have used any of our builds. Put on one zero, their energies agreed within 0.13 meV per atom in nine of ten, but about one magnetic run in fifty ended in another state."}, "notes": ["A learned potential took the relaxation's first steps, and DFT finished it. No distortion of lower symmetry was looked for, except any that an order of spins or orbitals brings, so the crystal may be unstable against one.", "The hull is built from a list of measured and predicted phases of these elements, in the same method. Most of those were relaxed by a learned potential and then loosely by DFT, which in a few left the potential's cell as it was.", "In our tests the cohesive energies of 22 transition metals missed by 0.4 eV per atom on average, and a compound carries its elements' errors in proportion.", "The states at the Fermi level are averaged over about 0.1 eV.", "A label such as Zr1 counts that element's sites, in the structure's order.", "The formation energy is relative to ω-Zr (lower in r²SCAN than its usual form), bcc Nb and fcc Rh.", "Our list of phases has no other structure of this formula, so none was compared."], "values": {"formation_energy_eV_per_atom": -0.547, "energy_above_hull_meV_per_atom": 42, "cohesive_energy_eV_per_atom": 6.28, "band_gap_eV": 0.0, "states_at_fermi_level_per_eV_per_atom": 0.68, "unenhanced_sommerfeld_coefficient_mJ_per_K2_per_mol_of_atoms": 1.61, "density_g_per_cm3": 8.57, "volume_Å3_per_atom": 18.49, "magnetic_order": "none", "dimensions_of_bonding": 3, "is_polar": false, "nearest_neighbours_Å": {"Zr–Rh": 2.81, "Zr–Nb": 2.94}, "neighbours": {"Zr1": "8 Rh at 2.81 Å and 6 Zr (2 at 3.25 and 4 at 3.32 Å)", "Zr2": "4 Rh at 2.90 Å, 4 Nb at 2.94 Å and 6 Zr (1 at 3.25, 4 at 3.32 and 1 at 3.54 Å)", "Nb": "8 Zr at 2.94 Å and 4 Nb at 3.32 Å", "Rh": "8 Zr (4 at 2.81 and 4 at 2.90 Å) and 5 Rh (1 at 3.09 and 4 at 3.32 Å)"}, "shortest_distances_of_other_pairs_Å": {"Nb–Rh": 3.47}, "lowest_mixture_of_other_formulas": [{"formula": "Zr2Nb2Rh", "space_group": "I4/mmm", "share_of_atoms": 0.417, "formation_energy_eV_per_atom": -0.363, "structure_is_from": "Alexandria"}, {"formula": "ZrRh", "space_group": "Pnma", "share_of_atoms": 0.375, "formation_energy_eV_per_atom": -0.871, "structure_is_from": "the Materials Project"}, {"formula": "Zr7Rh3", "space_group": "P6_3mc", "share_of_atoms": 0.208, "formation_energy_eV_per_atom": -0.532, "structure_is_from": "Alexandria"}], "energy_above_that_mixture_meV_per_atom": 42}, "structure": {"cell": {"a": 3.324, "c": 10.043}, "sites": [["Zr", "1a", 0, 0, 0], ["Zr", "2g", 0, 0, 0.3235], ["Nb", "1d", 0.5, 0.5, 0.5], ["Rh", "2h", 0.5, 0.5, 0.1541]], "relaxed_in": "r²SCAN", "before_relaxation": {"source": "a calculated one from the Alexandria database", "space_group": "P4/mmm", "cell": {"a": 3.352, "c": 10.01}, "sites": [["Zr", "1a", 0, 0, 0], ["Zr", "2g", 0, 0, 0.3255], ["Nb", "1d", 0.5, 0.5, 0.5], ["Rh", "2h", 0.5, 0.5, 0.155]]}}, "notes_on_the_results": {"notes": ["No lower state came from starting with parallel or opposed spins. The first, coarse run had moments, which died in the relaxation."]}, "run_times": {"relaxation_and_ground_state": ["The learned potential PET-MAD, first guess at the structure, which DFT may not use (6 atoms): 9 s on 4 vCPUs (AMD EPYC).", "r²SCAN single point, 10 runs: from 7 s (6 atoms, 288 k-points, light settings) to 23 s (12 atoms, 144 k-points, spin-polarised, light settings) on 4 vCPUs (AMD EPYC), summing to 2.1 min.", "r²SCAN relaxation, 3 runs (6 atoms): from 7 s (768 k-points, 4 steps) to 11 s (324 k-points, spin-polarised, 5 steps) on 16 vCPUs (AMD EPYC), summing to 28 s.", "r²SCAN single point with band energies (6 atoms, 392 k-points, bands at 196 k-points): 20 s on 4 vCPUs (AMD EPYC).", "Together these used 18 vCPU-minutes."]}}